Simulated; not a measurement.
{"formula": "Cs2UI4F2", "space_group": "C2/m", "property": "band gap", "method": {"name": "HSE06, without phonons or spin–orbit coupling", "program": "dft", "known_error": "We have no test on such magnets, and in our tests on four magnetic dioxides of actinides HSE06 missed the measured gap by 0.3 eV on average."}, "notes": ["The least direct gap is taken within one spin.", "Spin–orbit coupling, which is left out, splits a partly filled f shell, and may change this gap markedly.", "Coordinates of k are in the reciprocal axes of the conventional cell.", "The remaining notes are on the crystal's structure and ground state.", "The ground state's moments on uranium are the spins alone, without the orbital moments that spin–orbit coupling brings. The real moments on uranium, and their order, may be quite different, or they may vanish.", "r²SCAN+U can choose the wrong magnetic order, or give one to a crystal that really has none."], "caution": "The crystal's structure or ground state is in some doubt; see the notes after the results.", "structure": {"cell": {"a": 13.379, "b": 8.81, "c": 6.575, "beta": 93.72}, "sites": [["Cs", "4i", 0.349, 0, 0.7214], ["U", "2a", 0, 0, 0], ["I", "8j", 0.1102, 0.2531, 0.7731], ["F", "4i", 0.1164, 0, 0.2168]], "relaxed_in": "r²SCAN+U (U = 1 eV on uranium)", "starting_structure": "a calculated one from the Alexandria database"}, "values": {"band_gap_eV": 3.38, "gap_type": "indirect, but nearly direct", "valence_top_at": "zone-boundary point k = (0, 0, 0.5)", "conduction_bottom_at": "zone-boundary point k = (1, 0, 0)", "least_direct_gap_eV": 3.4, "least_direct_gap_at": "zone-boundary point k = (0, 0, 0.5)", "band_gap_with_spin_orbit_eV": null, "sizes_of_the_largest_moments_within_atomic_spheres_μB": {"U": 1.57}}, "ground_state": {"method": "r²SCAN+U", "program": "dft", "energy_above_hull_meV_per_atom": 46, "band_gap_eV": 2.09, "band_gap_with_spin_orbit_eV": 1.91, "magnetic_order": "ferromagnetic", "kind_of_order_is_decided_in_this_method": false}, "notes_on_the_results": {"notes": ["Both edges belong to the majority spin.", "HSE06 with spin–orbit coupling isn't set up here for magnets. The change that the coupling makes in r²SCAN+U would leave a gap of 3.20 eV, but what it does to this partly filled shell there needn't hold in HSE06.", "The remaining notes are on the crystal's structure and ground state.", "The magnetic order is undecided, since the lowest states are too close to rank with confidence.", "The gap depends on the order: in r²SCAN+U and on the same k-points, another state, with opposed spins and no net moment, has a gap that is 0.08 eV wider."]}, "run_times": {"this_property": ["HSE06 single point with band energies, 2 runs (9 atoms, 30 k-points, bands at 4 k-points, spin-polarised): 9.2 to 13 min each on 16 vCPUs (Intel Xeon).", "PBEsol+U single point, 2 runs (9 atoms, 9 k-points, spin-polarised): 20 to 46 s each on 4 vCPUs (Intel Xeon).", "PBEsol+U search for the lowest filling of the orbitals (9 atoms, 9 k-points, spin-polarised, light settings): 91 s on 4 vCPUs (Intel Xeon).", "Together these used 6.2 vCPU-hours."]}}